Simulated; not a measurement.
{"formula": "AgZn2BO4", "space_group": "I-42m", "property": "Bader charges", "method": {"name": "r²SCAN, with Bader's analysis of the density", "program": "our DFT code", "known_error": "In our tests on over 100 crystals, our DFT code's and VASP's mean charges of an element differed by 0.01 e in the median, and by about 0.3 e at most, in perchlorates, where our DFT code's match a calculation with all the electrons."}, "notes": ["A Bader charge is not an oxidation state: in a salt it's usually smaller, and in an alloy it also counts how the atoms share the space.", "Our own script averages the atoms' charges, and gives any maximum of the density on a bond between two like atoms of a non-metal or metalloid to those atoms.", "The remaining notes are on the crystal's structure and ground state.", "r²SCAN puts Cu's and Ag's filled d levels too high, so such a compound's gap is typically 0.8 to 1.5 eV too narrow, and can close."], "values": {"mean_charges_e": {"Ag": 0.59, "Zn": 1.3, "B": 2.42, "O": -1.4}, "mean_basin_volumes_Å3": {"Ag": 16.4, "Zn": 9.8, "B": 1.2, "O": 11.4}}, "structure": {"cell": {"a": 4.756, "c": 7.341}, "sites": [["Ag", "2a", 0, 0, 0], ["Zn", "4d", 0, 0.5, 0.25], ["B", "2b", 0, 0, 0.5], ["O", "8i", 0.1784, 0.1784, 0.3807]], "relaxed_in": "r²SCAN", "starting_structure": "a calculated one from the Alexandria database"}, "ground_state": {"method": "r²SCAN", "program": "our DFT code", "energy_above_hull_meV_per_atom": 45, "magnetic_order": "none"}, "run_times": {"this_property": ["Our DFT code, r²SCAN single point with Bader charges (8 atoms, 432 k-points): 13 s on 4 vCPUs (AMD EPYC)."]}}